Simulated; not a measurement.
{"formula": "La3ThPa2N6", "space_group": "C2/m", "property": "optical response and colour of a metal", "method": {"name": "r²SCAN", "program": "dft", "known_error": "In our tests on 21 metals, its reflectance near 633 nm missed the measured one by 4 percentage points in the median, but by 19 to 28 in copper, TiN and AuAl₂, and in an earlier test by 38 in VN."}, "notes": ["The spectrum is that of independent particles, without local fields or spin–orbit coupling. The free electrons' damping isn't calculated, but taken as 0.1 eV. The transitions between bands are smeared by 0.1 eV, and their lifetimes, which would smooth peaks and dips, are left out.", "A reflectance is a flat surface's at normal incidence, and the colour is that of its mirror reflection in daylight. They and ε are means over polarisations. The film is free-standing and has that mean ε, and the sunlight is AM1.5G. The sphere is far smaller than the wavelength, and a value for a range is a mean over photon energy. The dip is the lowest clear local minimum from 390 to 750 nm, and its place is only rough.", "The lowest plasmon is taken as the first energy at which ε₁ rises through zero with an ε₂ under 2, or under 5 if that zero is sharp. The strongest peak of energy loss can lie far higher. Over 8 eV ε₁ often grazes zero, so the plasmon can be many eV wide, and another zero could have counted. Its energy hasn't been tested against measurement.", "The remaining notes are on the crystal's structure and ground state.", "Few compounds of Pa have been made, so a missing competing phase is likelier than usual.", "DFT can miss strong correlation in the 5f bands of protactinium, so the real states at the Fermi level may be quite different."], "values": {"unscreened_plasma_energy_of_free_electrons_eV": 3.07, "least_unscreened_plasma_energy_over_polarisations_eV": 2.81, "polarisation_of_plasmon_and_onset": "in the direction in which the crystal conducts best", "lowest_plasmon_eV": 11.97, "interband_onset_eV": null, "reflectance_percent": {"450 nm": 16, "550 nm": 32, "633 nm": 38, "650 nm": 40}, "permittivity_at_633_nm": {"ε1": -1.1, "ε2": 6.6}, "dip_in_reflectance": {"wavelength_nm": 440, "reflectance_percent": 15}, "interband_ε2": {"0.5 eV": 66, "0.75 eV": 36, "1 eV": 19, "1.25 eV": 13, "1.5 eV": 9.7, "2 eV": 6.3, "3 eV": 2.8, "5 eV": 6.6}, "plasmonic_quality_−ε1/ε2_at_633_nm": 0.17, "colour_CIELAB": {"L*": 63, "a*": 1, "b*": 24, "C*": 24}, "sunlight_absorbed_by_an_opaque_piece_percent": 52, "daylight_through_a_10_nm_film_percent": 60, "width_of_hyperbolic_range_eV": 0.0, "absorption_of_a_small_sphere_in_water_um2_per_um3": {"400 to 700 nm": 25, "700 to 1350 nm": 12}, "mean_interband_ε2_from_800_to_2500_nm": 26}, "structure": {"cell": {"a": 6.278, "b": 10.865, "c": 6.353, "beta": 109.22}, "sites": [["La", "2a", 0, 0, 0], ["La", "4g", 0, 0.3336, 0], ["Th", "2d", 0, 0.5, 0.5], ["Pa", "4h", 0, 0.1667, 0.5], ["N", "4i", 0.2169, 0, 0.702], ["N", "8j", 0.2433, 0.3249, 0.7048]], "relaxed_in": "r²SCAN", "starting_structure": "a calculated one from the Alexandria database"}, "ground_state": {"method": "r²SCAN", "program": "dft", "energy_above_hull_meV_per_atom": 0, "magnetic_order": "none"}, "notes_on_the_results": {"notes": ["The free electrons' plasma energy is 3.07 eV (3.4 nearly perpendicular to the bc plane, 3.0 along b and 2.8 at 3° from c). The plasmon is given for light polarised in the direction in which the crystal conducts best. That polarisation's ε₁ first rises through zero at 2.12 eV, but with an ε₂ of 5.4 that is too damped to count as a plasmon. The lowest zero that is sharp, or has little loss, is the plasmon at 11.97 eV.", "Up to 8 eV, the mean ε₂ of the transitions between bands has a local peak of 7.0 at 5.8 eV. For light polarised in the direction in which the crystal conducts best, the ε₂ of the transitions between bands is already over 1 at 0.3 eV, the lowest energy that is looked at, so no onset is given. A clear window, in which it stays under 1 just above the plasmon, is looked for only where the plasmon lies under 5 eV.", "At 633 nm, by axis, ε is −2.7 + 9.1i perpendicular to the ab plane, −0.67 + 5.2i along a and −0.03 + 5.5i along b. Depending on the polarisation, the reflectance runs from 32 to 48%, a contrast of 16 points.", "Between 0.5 and 5 eV, a small sphere of it in water absorbs with its most prominent peak at 2.32 eV, where its cross-section for each volume is 33 μm² per μm³ and ε is −1.1 + 4.6i for the polarisation that absorbs most. The sphere's plasmon needs ε₁ near −3.5 and a small ε₂.", "From 1.97 eV to 2.45 eV, ε₁ is negative for one polarisation and positive for another. But to count as hyperbolic it has to be larger in size than ε₂ in both, and no such range is 0.05 eV wide. Within that stretch it comes nearest at 2.32 eV, where ε is −1.1 + 4.6i perpendicular to the ab plane and 1.1 + 5.0i along a.", "Correlation, which makes the electrons of a narrow f band heavier, is left out, so the real plasma energies are probably lower. r²SCAN misplaces the f levels of La and Pa, so the transitions from or to them are unreliable."]}, "run_times": {"this_property": ["r²SCAN single point with independent-particle optics (12 atoms, 288 k-points, 144-point k-mesh for the optics, 184 bands, k·p interpolation between the k-points): 86 s on 16 vCPUs (Intel Xeon)."]}}